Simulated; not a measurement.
{"formula": "ScNi2", "space_group": "Fd-3m", "property": "relaxed structure and ground state", "method": {"name": "RPBE", "program": "dft", "in_general": "The crystal is relaxed with density functional theory in a plane-wave PAW code, using RPBE, a GGA functional, with spin. DFT starts from a learned potential's guess (PET-MAD or PET-OMat) where that lies near the starting structure, and from the starting structure too where the guess goes far. A few collinear magnetic orders are tried wherever a moment survives, and the relaxation keeps the starting symmetry unless such an order lowers it. All this is at 0 K, for perfectly ordered crystals, without zero-point energy, spin–orbit coupling, a Hubbard U or long-range dispersion forces."}, "values": {"volume_Å3_per_atom": 14.2, "density_g_per_cm3": 6.33, "formation_energy_eV_per_atom": -0.503, "band_gap_eV": 0.0, "magnetic_order": "none"}, "structure": {"origin_choice": 2, "cell": {"a": 6.985}, "sites": [["Sc", "8a", 0.125, 0.125, 0.125], ["Ni", "16d", 0.5, 0.5, 0.5]], "relaxed_in": "RPBE", "starting_structure": "a measured one from the Crystallography Open Database", "before_relaxation": {"space_group": "Fd-3m", "origin_choice": 2, "cell": {"a": 6.906}, "sites": [["Sc", "8a", 0.125, 0.125, 0.125], ["Ni", "16d", 0.5, 0.5, 0.5]]}}, "measured": ["Measured at an unlisted temperature: a = 6.906 Å (Izvestiya Akademii Nauk SSSR, Metally, page 203, 1984; COD 1522484). The relaxed volume is 3.5% larger."], "notes_on_the_results": {"notes": ["Relaxed ScNi₂: space group Fd-3m, 6 atoms in the primitive cell, 14.20 Å³ per atom, 6.33 g/cm³", "Neighbours: Sc has 12 Ni at 2.90 Å and 4 Sc at 3.02 Å. Ni has 6 Ni at 2.47 Å and 6 Sc at 2.90 Å [icosahedron].", "Formation energy: −0.503 eV per atom, from hcp Sc (space group P6_3/mmc, ferromagnetic in RPBE, unlike the real metal) and ferromagnetic fcc Ni (space group Fm-3m).", "Magnetism: no moments. No lower state came from starting with parallel spins.", "Band gap (RPBE): none, so it is a metal. The density of states at the Fermi level, averaged over about 0.1 eV, is 0.74 per eV per atom."]}, "run_times": {"this_calculation": ["RPBE single point, 5 runs (6 atoms): from 3 s (7×7×7 k-mesh, light settings) to 5 s (7×7×7 k-mesh, spin-polarised, light settings) on 4 vCPUs, summing to 23 s.", "RPBE relaxation (6 atoms, 8×8×8 k-mesh, 5 steps): 6 s on 4 vCPUs (AMD EPYC).", "RPBE single point with band energies (6 atoms, 8×8×8 k-mesh, bands at 96 k-points): 5 s on 4 vCPUs (AMD EPYC).", "Together these used 2.3 vCPU-minutes."]}}